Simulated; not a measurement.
{"material": "amorphous BaO on InGaAs₂", "family": "amorphous insulators on silicon, germanium and other cubic channels", "design": {"channel": "InGaAs2", "host": "Ba", "guest": null, "share": 0.3, "nitrogen": 0}, "what": "one periodic stack of amorphous BaO and InGaAs₂(001), with two interfaces", "formula": "Ba61Ga24In24As40O73", "method": "A stack is periodic, with two abrupt interfaces on InGaAs₂(001), and has no native oxide, interlayer, hydrogen or fixed charge. Both of the channel's faces end in Ga and In. The insulator has just enough extra anions to take the electrons of the faces' cut bonds. The channel is an unstrained, ordered cell of eight atoms, and not a random alloy. The insulator was melted and quenched between the faces by the learned potential PET-MAD, with every mass set to 25 u, under restraints that keep the channel whole, its back bonds free of anions, the anions apart and the film unpolarised. Then r²SCAN relaxed it for up to about eight steps at one k-point, with the channel's inner planes held, and lined up the two sides by the potentials at their atoms. The insulator's edges are medians over 6 cells of the glass alone, which PET-MAD quenched and r²SCAN relaxed. They are from PBE0 with 1/ε∞ of exact exchange, in one snapshot of PET-MAD's zero-point and 300 K vibrations. The channel's edges are HSE06's at r²SCAN's lattice, with the valence edge raised as spin–orbit coupling raises r²SCAN's. The code is our DFT code, but for the channel's lattice and spin–orbit shift and the glass's ε∞, which are VASP's.", "check_against_measurements": {"summary": "This method failed its check, against internal photoemission from one group on 12 channels and photoemission from seven groups on silicon. Between channels, a change in the insulator's conduction edge over the channel's valence edge was 0.68 eV off (root mean square), where 0.5 was allowed and predicting no change gives 0.70. A change of insulator was 0.69 eV off for electrons, against 0.64, and 0.87 for holes, against 0.92. Without silica, both were about twice as far off as predicting no change. Against internal photoemission, the conduction edges of insulators other than silica lay 0.5 eV too low on silicon, on average, and 0.5 eV too high on germanium. Barriers for holes were 0.7 eV too high on average, and Al₂O₃'s and HfO₂'s on silicon 0.9 to 2.3 eV too high. Nine of the alloy channels weren't compared, SiGe among them. The channel's gap, which the barrier for electrons subtracts, is unchecked, as are the density, the permittivity and the bonds.", "properties": {}}, "caveats": ["The potential feels no long-range field, and it sets where the ions near the interface end up, and so the interface's dipole. Melting eight pairs again in r²SCAN moved their mean barriers by up to 0.7 eV, and the standard errors leave that out.", "A stack has a gap if r²SCAN gives it over 0.3 eV at its one k-point. The others are averaged in, and the mean is unsound if they are the majority.", "By our own rule, a cell is partly crystallised if its cations' strongest Bragg peak is over half a perfect crystal's. Glassy ones have 0.15 to 0.4 of it, and some lie between.", "The hybrid's gaps of these glasses can miss those of real films by about 2 eV either way. Silica's is 9.9 eV against a measured 8.9 (Afanas'ev and Stesmans, 2000)."], "this_stack": {"electron_barrier_ev": 1.817, "hole_barrier_ev": 1.359, "r2scan_gap_at_one_k_point_ev": 1.448}, "mean_of_all_stacks": {"electron_barrier_ev": 1.873, "hole_barrier_ev": 1.303, "percent_with_a_gap": 100.0}, "partly_crystallised": false, "strongest_bragg_peak_of_the_cations": 0.29, "mean_atom_of_the_channel_faces": {"bonds_to_insulator_anions": 2.062, "bonds_to_insulator_cations": 0.0, "bonds_along_the_face": 0.0, "share_with_under_four_bonds": 0.0}, "largest_force_left_ev_angstrom": 0.234, "quench_ps": 13.8, "structure_from_learned_potential": {"lattice_angstrom": [[11.782, 0.0, 0.0], [0.0, 11.782, 0.0], [0.0, 0.0, 40.986]], "sites_fractional": [["Ga", 0.9885, 0.9823, 0.3605], ["In", 0.273, 0.2901, 0.3619], ["Ga", 0.9955, 0.5056, 0.3544], ["In", 0.2051, 0.7069, 0.3669], ["Ga", 0.5293, 0.0274, 0.3582], ["In", 0.7641, 0.2674, 0.3604], ["Ga", 0.485, 0.496, 0.3596], ["In", 0.7609, 0.7686, 0.3609], ["As", 0.1198, 0.3776, 0.3231], ["As", 0.3838, 0.1341, 0.3264], ["As", 0.1195, 0.8677, 0.3269], ["As", 0.3746, 0.6323, 0.3272], ["As", 0.6148, 0.3794, 0.3249], ["As", 0.8949, 0.1319, 0.3255], ["As", 0.6114, 0.8736, 0.3244], ["As", 0.8787, 0.6343, 0.3224], ["Ga", 0.0041, 0.2504, 0.2873], ["In", 0.2513, 0.0007, 0.2892], ["Ga", 0.0016, 0.7546, 0.2874], ["In", 0.2539, 0.5042, 0.2872], ["Ga", 0.5022, 0.2512, 0.288], ["In", 0.7533, 0.0044, 0.2893], ["Ga", 0.4963, 0.75, 0.2881], ["In", 0.7484, 0.5009, 0.2875], ["As", 0.1151, 0.125, 0.2515], ["As", 0.385, 0.375, 0.2515], ["As", 0.1151, 0.625, 0.2515], ["As", 0.385, 0.875, 0.2515], ["As", 0.6151, 0.125, 0.2515], ["As", 0.885, 0.375, 0.2515], ["As", 0.6151, 0.625, 0.2515], ["As", 0.885, 0.875, 0.2515], ["Ga", 0.0, 0.0, 0.2156], ["In", 0.25, 0.25, 0.2156], ["Ga", 0.0, 0.5, 0.2156], ["In", 0.25, 0.75, 0.2156], ["Ga", 0.5, 0.0, 0.2156], ["In", 0.75, 0.25, 0.2156], ["Ga", 0.5, 0.5, 0.2156], ["In", 0.75, 0.75, 0.2156], ["As", 0.1151, 0.375, 0.1797], ["As", 0.385, 0.125, 0.1797], ["As", 0.1151, 0.875, 0.1797], ["As", 0.385, 0.625, 0.1797], ["As", 0.6151, 0.375, 0.1797], ["As", 0.885, 0.125, 0.1797], ["As", 0.6151, 0.875, 0.1797], ["As", 0.885, 0.625, 0.1797], ["Ga", 0.0, 0.25, 0.1437], ["In", 0.25, 0.0, 0.1437], ["Ga", 0.0, 0.75, 0.1437], ["In", 0.25, 0.5, 0.1437], ["Ga", 0.5, 0.25, 0.1437], ["In", 0.75, 0.0, 0.1437], ["Ga", 0.5, 0.75, 0.1437], ["In", 0.75, 0.5, 0.1437], ["As", 0.1151, 0.125, 0.1078], ["As", 0.385, 0.375, 0.1078], ["As", 0.1151, 0.625, 0.1078], ["As", 0.385, 0.875, 0.1078], ["As", 0.6151, 0.125, 0.1078], ["As", 0.885, 0.375, 0.1078], ["As", 0.6151, 0.625, 0.1078], ["As", 0.885, 0.875, 0.1078], ["Ga", 0.997, 0.0051, 0.0728], ["In", 0.2559, 0.2445, 0.071], ["Ga", 0.0045, 0.4945, 0.0725], ["In", 0.2504, 0.7499, 0.0717], ["Ga", 0.501, 0.9984, 0.0711], ["In", 0.749, 0.2503, 0.0712], ["Ga", 0.4992, 0.5019, 0.0714], ["In", 0.7517, 0.7478, 0.0717], ["As", 0.1189, 0.3713, 0.0357], ["As", 0.3873, 0.1173, 0.0316], ["As", 0.1181, 0.8863, 0.0389], ["As", 0.3825, 0.6266, 0.0334], ["As", 0.6132, 0.3758, 0.0352], ["As", 0.8824, 0.1256, 0.0338], ["As", 0.6168, 0.8727, 0.0352], ["As", 0.8912, 0.6176, 0.0357], ["Ga", 0.0184, 0.2333, 0.9993], ["In", 0.2306, 0.01, 0.9966], ["Ga", 0.9959, 0.7679, 0.0062], ["In", 0.2666, 0.4788, 0.9993], ["Ga", 0.4883, 0.261, 0.9984], ["In", 0.7697, 0.9754, 0.9996], ["Ga", 0.5178, 0.7362, 0.9989], ["In", 0.7404, 0.5118, 0.0], ["Ba", 0.0824, 0.4985, 0.4457], ["Ba", 0.7239, 0.0582, 0.6642], ["Ba", 0.9568, 0.6129, 0.7707], ["O", 0.4923, 0.2358, 0.8085], ["O", 0.6482, 0.1219, 0.3673], ["O", 0.0158, 0.132, 0.539], ["O", 0.8056, 0.5652, 0.6368], ["O", 0.9294, 0.2435, 0.7953], ["O", 0.1704, 0.2234, 0.7105], ["O", 0.9823, 0.3148, 0.9628], ["O", 0.0813, 0.7264, 0.9711], ["O", 0.2759, 0.9453, 0.6992], ["O", 0.6467, 0.4716, 0.4689], ["Ba", 0.453, 0.414, 0.7822], ["Ba", 0.5225, 0.2677, 0.5298], ["Ba", 0.1048, 0.3196, 0.7681], ["Ba", 0.6251, 0.1295, 0.8434], ["O", 0.2466, 0.7749, 0.4115], ["O", 0.4915, 0.997, 0.4018], ["O", 0.7563, 0.9923, 0.8111], ["Ba", 0.2297, 0.0393, 0.5433], ["O", 0.4008, 0.3301, 0.7316], ["Ba", 0.1244, 0.7879, 0.6972], ["Ba", 0.2968, 0.1958, 0.8346], ["Ba", 0.9011, 0.3976, 0.6828], ["O", 0.1878, 0.1177, 0.789], ["O", 0.3118, 0.8137, 0.542], ["O", 0.7787, 0.0636, 0.4744], ["Ba", 0.1917, 0.8388, 0.6111], ["O", 0.5662, 0.2381, 0.96], ["O", 0.7974, 0.9934, 0.6029], ["O", 0.0144, 0.7413, 0.5858], ["O", 0.7622, 0.4781, 0.9499], ["O", 0.9679, 0.8131, 0.7532], ["Ba", 0.7159, 0.5454, 0.578], ["Ba", 0.6897, 0.6765, 0.4828], ["Ba", 0.3206, 0.5682, 0.5379], ["Ba", 0.4851, 0.7959, 0.8626], ["O", 0.2299, 0.227, 0.4071], ["O", 0.4164, 0.8048, 0.621], ["O", 0.2816, 0.018, 0.4692], ["Ba", 0.7563, 0.2333, 0.7617], ["O", 0.2111, 0.5028, 0.9515], ["O", 0.0081, 0.2989, 0.4644], ["O", 0.6128, 0.6221, 0.9834], ["O", 0.9421, 0.7519, 0.9016], ["Ba", 0.1894, 0.4998, 0.8561], ["O", 0.2866, 0.7126, 0.8803], ["O", 0.4825, 0.7203, 0.4644], ["Ba", 0.2597, 0.8013, 0.4801], ["Ba", 0.2396, 0.4267, 0.6983], ["Ba", 0.7476, 0.012, 0.4143], ["Ba", 0.9969, 0.0521, 0.4818], ["O", 0.674, 0.7239, 0.8816], ["O", 0.723, 0.7575, 0.4106], ["O", 0.8353, 0.0771, 0.7293], ["O", 0.0309, 0.0273, 0.4022], ["Ba", 0.025, 0.9141, 0.9393], ["O", 0.184, 0.6459, 0.6512], ["O", 0.4894, 0.2287, 0.468], ["O", 0.0418, 0.492, 0.7294], ["O", 0.0068, 0.608, 0.8337], ["Ba", 0.2681, 0.2478, 0.4724], ["O", 0.7935, 0.1688, 0.8847], ["Ba", 0.4998, 0.8466, 0.5668], ["O", 0.1601, 0.304, 0.8802], ["Ba", 0.3827, 0.5853, 0.6317], ["O", 0.0795, 0.5934, 0.3839], ["Ba", 0.7826, 0.2194, 0.9421], ["Ba", 0.4465, 0.5059, 0.4504], ["Ba", 0.9971, 0.5347, 0.9542], ["Ba", 0.3282, 0.1173, 0.7409], ["O", 0.1089, 0.1247, 0.9798], ["O", 0.3495, 0.3518, 0.6504], ["Ba", 0.2823, 0.7274, 0.9423], ["Ba", 0.7603, 0.5239, 0.4136], ["Ba", 0.2559, 0.0044, 0.4067], ["O", 0.3213, 0.2277, 0.532], ["O", 0.7231, 0.9952, 0.9514], ["O", 0.3816, 0.3595, 0.9805], ["Ba", 0.5259, 0.2443, 0.4082], ["O", 0.7568, 0.2622, 0.4122], ["O", 0.5211, 0.1108, 0.6762], ["O", 0.7294, 0.7469, 0.543], ["O", 0.8736, 0.8924, 0.3752], ["O", 0.7318, 0.3944, 0.7176], ["O", 0.2535, 0.9472, 0.9506], ["Ba", 0.3108, 0.315, 0.5906], ["O", 0.4889, 0.799, 0.9588], ["O", 0.5584, 0.037, 0.5361], ["Ba", 0.0423, 0.354, 0.5312], ["Ba", 0.4971, 0.0154, 0.9402], ["O", 0.2503, 0.4906, 0.4835], ["Ba", 0.7664, 0.8952, 0.747], ["Ba", 0.5414, 0.4562, 0.945], ["O", 0.0249, 0.9082, 0.6541], ["Ba", 0.5359, 0.3312, 0.6852], ["O", 0.8994, 0.4093, 0.3762], ["Ba", 0.8399, 0.6001, 0.8734], ["Ba", 0.7154, 0.7663, 0.9415], ["Ba", 0.7771, 0.2923, 0.4724], ["Ba", 0.8619, 0.8085, 0.6273], ["O", 0.2124, 0.0769, 0.6033], ["Ba", 0.0342, 0.5516, 0.6103], ["O", 0.8819, 0.8468, 0.9847], ["O", 0.2627, 0.3955, 0.8095], ["O", 0.4789, 0.4564, 0.5665], ["Ba", 0.5047, 0.014, 0.4777], ["O", 0.5196, 0.9878, 0.8805], ["Ba", 0.4922, 0.7658, 0.4047], ["Ba", 0.4701, 0.8507, 0.6776], ["O", 0.0063, 0.9852, 0.8545], ["Ba", 0.9763, 0.7791, 0.4274], ["Ba", 0.9938, 0.0153, 0.7893], ["Ba", 0.1972, 0.2798, 0.9383], ["Ba", 0.9826, 0.1075, 0.6046], ["Ba", 0.0995, 0.7907, 0.8559], ["O", 0.8939, 0.4876, 0.5522], ["O", 0.3893, 0.4, 0.3827], ["Ba", 0.6965, 0.62, 0.6882], ["Ba", 0.01, 0.242, 0.4041], ["O", 0.9057, 0.6078, 0.4583], ["O", 0.5562, 0.5584, 0.3945], ["Ba", 0.9521, 0.6972, 0.5286], ["O", 0.1778, 0.4625, 0.5718], ["O", 0.6972, 0.8446, 0.6881], ["O", 0.4968, 0.6076, 0.6805], ["Ba", 0.9756, 0.2048, 0.8553], ["Ba", 0.3098, 0.1182, 0.6576], ["Ba", 0.7621, 0.9776, 0.5425], ["Ba", 0.019, 0.0803, 0.6951], ["O", 0.0394, 0.8409, 0.4837], ["O", 0.913, 0.2064, 0.6565], ["Ba", 0.8029, 0.9358, 0.8684]]}, "structure_after_r2scan": {"lattice_angstrom": [[11.782, 0.0, 0.0], [0.0, 11.782, 0.0], [0.0, 0.0, 40.986]], "sites_fractional": [["Ga", 0.986, 0.9787, 0.3595], ["In", 0.2734, 0.2831, 0.3619], ["Ga", 0.9955, 0.5002, 0.3537], ["In", 0.2043, 0.701, 0.3661], ["Ga", 0.5265, 0.0311, 0.3585], ["In", 0.7648, 0.2627, 0.3603], ["Ga", 0.4819, 0.4926, 0.3575], ["In", 0.7578, 0.768, 0.3597], ["As", 0.1208, 0.3731, 0.3226], ["As", 0.383, 0.1326, 0.325], ["As", 0.1176, 0.8631, 0.3263], ["As", 0.3727, 0.6309, 0.3254], ["As", 0.6155, 0.3758, 0.3243], ["As", 0.8943, 0.1293, 0.3245], ["As", 0.6077, 0.8743, 0.3239], ["As", 0.8791, 0.6329, 0.3221], ["Ga", 0.003, 0.2497, 0.2873], ["In", 0.2494, 0.9981, 0.2896], ["Ga", 0.0004, 0.7527, 0.2872], ["In", 0.2518, 0.5016, 0.2871], ["Ga", 0.5021, 0.2506, 0.288], ["In", 0.7515, 0.0026, 0.2896], ["Ga", 0.4952, 0.7489, 0.2879], ["In", 0.7478, 0.4997, 0.2877], ["As", 0.1151, 0.125, 0.2515], ["As", 0.385, 0.375, 0.2515], ["As", 0.1151, 0.625, 0.2515], ["As", 0.385, 0.875, 0.2515], ["As", 0.6151, 0.125, 0.2515], ["As", 0.885, 0.375, 0.2515], ["As", 0.6151, 0.625, 0.2515], ["As", 0.885, 0.875, 0.2515], ["Ga", 0.0, 0.0, 0.2156], ["In", 0.25, 0.25, 0.2156], ["Ga", 0.0, 0.5, 0.2156], ["In", 0.25, 0.75, 0.2156], ["Ga", 0.5, 0.0, 0.2156], ["In", 0.75, 0.25, 0.2156], ["Ga", 0.5, 0.5, 0.2156], ["In", 0.75, 0.75, 0.2156], ["As", 0.1151, 0.375, 0.1797], ["As", 0.385, 0.125, 0.1797], ["As", 0.1151, 0.875, 0.1797], ["As", 0.385, 0.625, 0.1797], ["As", 0.6151, 0.375, 0.1797], ["As", 0.885, 0.125, 0.1797], ["As", 0.6151, 0.875, 0.1797], ["As", 0.885, 0.625, 0.1797], ["Ga", 0.0, 0.25, 0.1437], ["In", 0.25, 0.0, 0.1437], ["Ga", 0.0, 0.75, 0.1437], ["In", 0.25, 0.5, 0.1437], ["Ga", 0.5, 0.25, 0.1437], ["In", 0.75, 0.0, 0.1437], ["Ga", 0.5, 0.75, 0.1437], ["In", 0.75, 0.5, 0.1437], ["As", 0.1151, 0.125, 0.1078], ["As", 0.385, 0.375, 0.1078], ["As", 0.1151, 0.625, 0.1078], ["As", 0.385, 0.875, 0.1078], ["As", 0.6151, 0.125, 0.1078], ["As", 0.885, 0.375, 0.1078], ["As", 0.6151, 0.625, 0.1078], ["As", 0.885, 0.875, 0.1078], ["Ga", 0.9986, 0.004, 0.0722], ["In", 0.2558, 0.2448, 0.0708], ["Ga", 0.0047, 0.495, 0.0721], ["In", 0.2512, 0.7491, 0.0715], ["Ga", 0.502, 0.998, 0.071], ["In", 0.7508, 0.248, 0.0712], ["Ga", 0.4992, 0.5014, 0.0712], ["In", 0.7522, 0.7475, 0.071], ["As", 0.1196, 0.3718, 0.0357], ["As", 0.3912, 0.1202, 0.0321], ["As", 0.1207, 0.8861, 0.0383], ["As", 0.3834, 0.6259, 0.0333], ["As", 0.6119, 0.3716, 0.036], ["As", 0.8847, 0.1244, 0.0338], ["As", 0.6166, 0.8738, 0.0345], ["As", 0.8933, 0.6183, 0.0354], ["Ga", 0.0203, 0.234, 0.9991], ["In", 0.2381, 0.012, 0.9968], ["Ga", 0.9979, 0.77, 0.0047], ["In", 0.2689, 0.4768, 0.9987], ["Ga", 0.4901, 0.2631, 0.9968], ["In", 0.7715, 0.9755, 0.9985], ["Ga", 0.5215, 0.7325, 0.9985], ["In", 0.7409, 0.5045, 0.0018], ["Ba", 0.0741, 0.4884, 0.4468], ["Ba", 0.717, 0.0337, 0.6587], ["Ba", 0.9688, 0.5954, 0.771], ["O", 0.5001, 0.2118, 0.8107], ["O", 0.6434, 0.1259, 0.368], ["O", 0.0129, 0.0981, 0.5395], ["O", 0.8044, 0.538, 0.6358], ["O", 0.9127, 0.2115, 0.7977], ["O", 0.1548, 0.1921, 0.7138], ["O", 0.9845, 0.3104, 0.9619], ["O", 0.0804, 0.7334, 0.9689], ["O", 0.2701, 0.9195, 0.6998], ["O", 0.6282, 0.4497, 0.4608], ["Ba", 0.4501, 0.3824, 0.7813], ["Ba", 0.5147, 0.2444, 0.5287], ["Ba", 0.0913, 0.2905, 0.7714], ["Ba", 0.6469, 0.1219, 0.8454], ["O", 0.256, 0.7672, 0.4095], ["O", 0.4872, 0.9952, 0.4012], ["O", 0.7748, 0.9601, 0.8159], ["Ba", 0.2303, 0.0195, 0.5422], ["O", 0.3928, 0.2908, 0.7323], ["Ba", 0.1188, 0.767, 0.6941], ["Ba", 0.2952, 0.1781, 0.8363], ["Ba", 0.8928, 0.367, 0.6834], ["O", 0.1749, 0.0944, 0.7936], ["O", 0.303, 0.788, 0.5417], ["O", 0.7805, 0.0608, 0.4743], ["Ba", 0.1892, 0.8083, 0.6069], ["O", 0.5644, 0.2314, 0.9589], ["O", 0.7882, 0.9675, 0.6007], ["O", 0.0056, 0.707, 0.5839], ["O", 0.7612, 0.4698, 0.952], ["O", 0.96, 0.7899, 0.748], ["Ba", 0.7042, 0.5202, 0.5761], ["Ba", 0.6825, 0.6552, 0.4811], ["Ba", 0.3083, 0.5475, 0.5409], ["Ba", 0.4769, 0.7646, 0.8719], ["O", 0.2273, 0.222, 0.4066], ["O", 0.4101, 0.7742, 0.6191], ["O", 0.264, 0.0054, 0.4697], ["Ba", 0.7429, 0.2134, 0.7613], ["O", 0.2116, 0.5024, 0.9517], ["O", 0.0138, 0.2865, 0.4665], ["O", 0.6174, 0.6179, 0.9849], ["O", 0.9149, 0.6782, 0.9053], ["Ba", 0.1838, 0.4818, 0.8554], ["O", 0.2715, 0.6951, 0.8823], ["O", 0.4817, 0.7209, 0.4624], ["Ba", 0.2491, 0.7731, 0.4797], ["Ba", 0.2292, 0.3897, 0.7005], ["Ba", 0.7455, 0.0135, 0.415], ["Ba", 0.9968, 0.0294, 0.4817], ["O", 0.6479, 0.6538, 0.8871], ["O", 0.7253, 0.7509, 0.4092], ["O", 0.8336, 0.0511, 0.7336], ["O", 0.031, 0.0232, 0.4005], ["Ba", 0.026, 0.9476, 0.9411], ["O", 0.1775, 0.6275, 0.6482], ["O", 0.4757, 0.2028, 0.4683], ["O", 0.0319, 0.4576, 0.73], ["O", 0.9959, 0.5808, 0.8344], ["Ba", 0.26, 0.2306, 0.472], ["O", 0.7832, 0.2429, 0.8825], ["Ba", 0.4959, 0.8224, 0.5651], ["O", 0.159, 0.2841, 0.8795], ["Ba", 0.3783, 0.5577, 0.6329], ["O", 0.079, 0.5876, 0.3833], ["Ba", 0.781, 0.2317, 0.9424], ["Ba", 0.4284, 0.5126, 0.4464], ["Ba", 0.9949, 0.5385, 0.9528], ["Ba", 0.3096, 0.0841, 0.743], ["O", 0.1127, 0.1246, 0.9804], ["O", 0.3407, 0.325, 0.6522], ["Ba", 0.2781, 0.7278, 0.945], ["Ba", 0.751, 0.5129, 0.4101], ["Ba", 0.2523, 0.9958, 0.4072], ["O", 0.3107, 0.2162, 0.5313], ["O", 0.736, 0.0005, 0.9502], ["O", 0.3859, 0.3629, 0.9791], ["Ba", 0.533, 0.2513, 0.4128], ["O", 0.7661, 0.2544, 0.4121], ["O", 0.5133, 0.0804, 0.6724], ["O", 0.7199, 0.7265, 0.5403], ["O", 0.8682, 0.893, 0.3736], ["O", 0.7188, 0.3662, 0.7166], ["O", 0.2624, 0.954, 0.9506], ["Ba", 0.304, 0.2879, 0.5914], ["O", 0.4913, 0.7884, 0.9577], ["O", 0.5446, 0.0158, 0.5345], ["Ba", 0.0304, 0.3208, 0.5336], ["Ba", 0.5155, 0.0065, 0.9414], ["O", 0.2424, 0.5205, 0.4822], ["Ba", 0.7623, 0.8626, 0.7415], ["Ba", 0.5468, 0.4656, 0.9419], ["O", 0.0221, 0.8908, 0.6497], ["Ba", 0.5265, 0.2941, 0.6849], ["O", 0.899, 0.4011, 0.3739], ["Ba", 0.8188, 0.5277, 0.8742], ["Ba", 0.7327, 0.7388, 0.9421], ["Ba", 0.7832, 0.2927, 0.4745], ["Ba", 0.8546, 0.7816, 0.6249], ["O", 0.2144, 0.0627, 0.602], ["Ba", 0.0285, 0.5268, 0.6128], ["O", 0.8814, 0.8466, 0.9845], ["O", 0.2622, 0.3734, 0.809], ["O", 0.4767, 0.436, 0.5676], ["Ba", 0.4891, 0.989, 0.4764], ["O", 0.5675, 0.9528, 0.8827], ["Ba", 0.4935, 0.7674, 0.403], ["Ba", 0.468, 0.8265, 0.6757], ["O", 0.981, 0.9602, 0.8795], ["Ba", 0.9614, 0.763, 0.4252], ["Ba", 0.9689, 0.9968, 0.7879], ["Ba", 0.2011, 0.2794, 0.9388], ["Ba", 0.9851, 0.0717, 0.605], ["Ba", 0.0677, 0.7574, 0.8671], ["O", 0.8637, 0.4527, 0.542], ["O", 0.39, 0.3949, 0.381], ["Ba", 0.6913, 0.5912, 0.6869], ["Ba", 0.0069, 0.2354, 0.4052], ["O", 0.8893, 0.5874, 0.4549], ["O", 0.5504, 0.5618, 0.3913], ["Ba", 0.9408, 0.6678, 0.5267], ["O", 0.1633, 0.4326, 0.5728], ["O", 0.6998, 0.8188, 0.6839], ["O", 0.4914, 0.5986, 0.6811], ["Ba", 0.9687, 0.1785, 0.8591], ["Ba", 0.3006, 0.0879, 0.6582], ["Ba", 0.7543, 0.961, 0.5402], ["Ba", 0.0074, 0.0507, 0.6952], ["O", 0.0271, 0.8142, 0.4813], ["O", 0.9015, 0.1745, 0.6565], ["Ba", 0.7813, 0.877, 0.8692]]}, "definitions": "The barrier for holes is the channel's valence edge less the insulator's, and that for electrons is the insulator's conduction edge less the channel's. By our own rule, the glass's valence edge passes over one filled level for every 20 anions, which in oxides usually puts it 0.2 to 0.7 eV under the highest, and with nitrogen can put it further. Its conduction edge passes over up to as many empty levels that are spread over fewer than ten atoms.", "run_times": ["r²SCAN and HSE06 on the channel's crystal in our DFT code (8 atoms): 279 s on 16 vCPUs (AMD EPYC).", "melt, quench and vibrations of the glass with PET-MAD, 6 runs (88 atoms): 935 to 1,506 s each on 4 vCPUs (AMD EPYC).", "r²SCAN relaxation of the glass in our DFT code, 6 runs (88 atoms): 201 to 2,735 s each on 16 vCPUs (AMD EPYC, Intel Xeon).", "levels of the glass in our DFT code, once with HSE06 and twice with dielectric-dependent PBE0, 6 runs (88 atoms): 299 to 526 s each on 16 vCPUs (AMD EPYC, Intel Xeon).", "melt and quench of the insulator on the channel with PET-MAD, 10 runs (222 atoms): 567 to 1,236 s each on 16 vCPUs (AMD EPYC, Intel Xeon).", "r²SCAN relaxation of the stack in our DFT code, 10 runs (222 atoms): 486 to 791 s each on 16 vCPUs (AMD EPYC, Intel Xeon)."]}